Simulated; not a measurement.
{"formula": "C16H14Cl2N2O2", "space_group": "P-1", "property": "Bader charges", "method": {"name": "r²SCAN+rVV10, with Bader's analysis of the density", "program": "our DFT code", "known_error": "In our tests on over 100 crystals, our DFT code's and VASP's mean charges of an element differed by 0.01 e in the median, and by about 0.3 e at most, in perchlorates, where our DFT code's match a calculation with all the electrons."}, "notes": ["Sites are numbered by element in the order of the structure's list, and are given only where an element's atoms differ by 0.05 e or more.", "A Bader charge is not an oxidation state: in a salt it's usually smaller, and in an alloy it also counts how the atoms share the space.", "Our own script averages the atoms' charges, and gives any maximum of the density on a bond between two like atoms of a non-metal or metalloid to those atoms.", "The remaining notes are on the crystal's structure and ground state.", "In a crystal of molecules, the gap in r²SCAN+rVV10 was typically 35 to 45% narrower than by G₀W₀ in our tests."], "structure": {"cell": {"a": 3.752, "b": 6.121, "c": 15.048, "alpha": 90.34, "beta": 88.77, "gamma": 88.62}, "sites": [["C", "2i", 0.0173, 0.2757, 0.1889], ["C", "2i", 0.016, 0.3343, 0.2787], ["C", "2i", 0.1153, 0.5819, 0.8737], ["C", "2i", 0.1332, 0.4602, 0.6929], ["C", "2i", 0.1509, 0.3986, 0.5995], ["C", "2i", 0.2496, 0.3773, 0.8465], ["C", "2i", 0.262, 0.3164, 0.7583], ["C", "2i", 0.3355, 0.1927, 0.5686], ["H", "2i", 0.1281, 0.1172, 0.1692], ["H", "2i", 0.1144, 0.6286, 0.9432], ["H", "2i", 0.1356, 0.268, 0.3962], ["H", "2i", 0.1389, 0.0681, 0.5559], ["H", "2i", 0.3691, 0.1563, 0.74], ["H", "2i", 0.4815, 0.2216, 0.5067], ["H", "2i", 0.4822, 0.8736, 0.3828], ["O", "2i", 0.1567, 0.1919, 0.3361], ["N", "2i", 0.0056, 0.4684, 0.4564], ["Cl", "2i", 0.4078, 0.1965, 0.9262]], "relaxed_in": "r²SCAN+rVV10", "starting_structure": "a measured one from the Crystallography Open Database"}, "values": {"mean_charges_e": {"C": 0.16, "H": 0.15, "O": -1.22, "N": -0.86, "Cl": -0.27}, "charges_of_unlike_sites_e": {"C1": 0.01, "C2": 0.61, "C3": 0.01, "C4": 0.0, "C5": 0.63, "C6": 0.05, "C7": 0.01, "C8": -0.03, "H1": 0.09, "H2": 0.09, "H3": 0.62, "H4": 0.05, "H5": 0.09, "H6": 0.05, "H7": 0.06}, "mean_basin_volumes_Å3": {"C": 9.6, "H": 5.3, "O": 16.7, "N": 12.0, "Cl": 30.1}}, "ground_state": {"method": "r²SCAN+rVV10", "program": "our DFT code", "energy_above_hull_meV_per_atom": 289, "magnetic_order": "none"}, "notes_on_the_results": {"notes": ["The remaining notes are on the crystal's structure and ground state.", "Its volume ends 7% smaller than in the measured structure from which it began. The calculation leaves out thermal and zero-point expansion."]}, "run_times": {"this_property": ["Our DFT code, r²SCAN+rVV10 single point with Bader charges (36 atoms, 108 k-points): 19 s on 16 vCPUs (AMD EPYC)."]}}